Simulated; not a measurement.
{"formula": "KTbTe4", "space_group": "P4/nbm", "property": "effective masses", "method": {"name": "r²SCAN+rVV10 without spin–orbit coupling or phonons, as the bare bands' conductivity masses, averaged over each edge's carriers at 300 K", "program": "Our DFT code and BoltzTraP2 26.3.1"}, "notes": ["A carrier's mass is the harmonic mean over directions.", "The distance to the next band is the least at one k-point, among the states within 0.1 eV of the edge.", "Spin–orbit coupling on its heavy atoms can change the masses markedly.", "Real 4f levels, which are left out, can lie within the gap, and then take the place of a band edge.", "Coordinates of k are in the reciprocal axes of the conventional cell.", "The remaining notes are on the crystal's structure and ground state.", "Tb is calculated as trivalent, with its 4f electrons held in the core, so their moment and levels are left out. Its PAW file is pslibrary's, regenerated with an added f projector that was set by agreement with VASP.", "Without spin–orbit coupling, a narrow gap in r²SCAN+rVV10 of a compound of Sb, Te, Hg or Tl can be too wide as well as too narrow.", "The ground state's values with spin–orbit coupling are our DFT code's without it, plus the changes that VASP finds in r²SCAN, since our DFT code can't add it with our PAW files that hold 4f electrons in the core."], "caution": "Some of these results are doubtful; see the notes after them.", "values": {"electron_mass_mₑ": 0.58, "electron_masses_by_direction_mₑ": {"in the ab plane": 0.4, "along c": 7.2}, "electron_density_of_states_mass_mₑ": 2.7, "effective_density_of_conduction_states_at_300_K_per_cm3": 1.1e+20, "conduction_bottom_at": "near k = (0.29, 0.29, 0.01)", "distance_to_the_next_conduction_band_eV": 0.0, "hole_mass_mₑ": 0.38, "hole_masses_by_direction_mₑ": {"in the ab plane": 0.26, "along c": 19}, "hole_density_of_states_mass_mₑ": 0.81, "effective_density_of_valence_states_at_300_K_per_cm3": 1.8e+19, "valence_top_at": "Γ", "distance_to_the_next_valence_band_eV": 0.74}, "structure": {"origin_choice": 2, "cell": {"a": 6.83, "c": 8.621}, "sites": [["K", "2a", 0.25, 0.25, 0], ["Tb", "2b", 0.25, 0.25, 0.5], ["Te", "8m", 0.1051, 0.8949, 0.2869]], "relaxed_in": "r²SCAN+rVV10", "starting_structure": "a calculated one, made by putting other elements into a structure from the Materials Project or the Crystallography Open Database and relaxing it with the learned potential PET-OMat"}, "ground_state": {"method": "r²SCAN+rVV10", "program": "our DFT code", "energy_above_hull_meV_per_atom": 0, "magnetic_order_without_4f_moments": "none"}, "notes_on_the_results": {"notes": ["The gap of these bands, 0.33 eV, is well under HSE06's with spin–orbit coupling, 0.61, so a light band's mass is probably too light."], "on_the_method": {"known_error": "These bands' gap is far from HSE06's, which our tests don't cover, and a light band's mass can then be off by a factor of two or more."}}, "run_times": {"this_property": ["Our DFT code, r²SCAN+rVV10 single point with band energies, 6 runs (12 atoms, 64 k-points): from 9 s (bands at 24 k-points) to 49 s (bands at 320 k-points) on 16 vCPUs, summing to 2.6 min.", "Our DFT code, r²SCAN+rVV10 single point with band energies (12 atoms, 64 k-points, bands at 1 k-point): 19 s on 4 vCPUs (Intel Xeon).", "BoltzTraP2, band interpolation and Boltzmann transport (12 atoms, 5 bands, 630 irreducible k-points): 14 s on 4 vCPUs (AMD EPYC).", "Together these used 44 vCPU-minutes."]}}